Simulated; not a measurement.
{"material": "amorphous Ge₁₃Se₄₇Te₃₀S₁₀", "family": "selector and phase-change alloys", "design": {"base": "Se", "second": "Ge", "second_percent": 13, "third": "S", "third_percent": 10, "fourth": "Te", "fourth_percent": 30}, "nominal_atomic_percent": {"Ge": 13.0, "S": 10.0, "Se": 47.0, "Te": 30.0}, "method": "One cell of this glass, which learned potentials quenched from the melt and DFT then relaxed. One cell's values scatter about the glass's. The melts were cooled under a load, which was chosen to bring six trial glasses near their measured densities. So fast a quench leaves more disorder than a real glass has, and the composition may really crystallise or unmix. VASP then calculated the cells in r²SCAN+rVV10 at one k-point, without spin. A cell counts as relaxed if no force is over 0.15 eV/Å. A learned potential proposes how the ions follow a strain or a field, and directions in which it slides are pinned. That can leave one cell's modulus a fifth too high. The moduli are Voigt's averages, an upper bound. Neighbours are counted within 0.4 Å of the sum of their covalent radii but not across four-membered rings, and their means are over the atoms. The mean bond length averages each kind of bond's median. The formation energy is from the elements' crystals and molecules, whose runs had their own cutoff and k-meshes, with no correction. The electrons' responses are plain r²SCAN's. The spectrum is of independent electrons on a finer mesh, with the empty bands raised by HSE06's shift. Tauc's line is fitted where α is 100,000 to 400,000 per cm. The index is at 1550 nm, from that spectrum alone. The index leaves out the defects' absorption, below the Tauc gap or under 0.25 eV in r²SCAN. A nearly gapless cell's index can be a fifth from the others'.", "check_against_measurements": {"summary": "Against measurements on chalcogenide films and glasses, this method's mean error, and its root-mean-square error in a change, were: density 3% low and 4% (32 cases, and 1 with no value); Young's modulus 14% low and 20% (32 cases); index 7% high and 11% (18 cases); dielectric constant κ 4% high and 24% (8 cases, and 2 with no value); Tauc gap 22% low and 29% (27 cases). Over amorphous materials of all sorts, they were 1% high and 2% for 50 bond lengths, and 1% high and 13% for 53 coordination numbers. Between like materials the Tauc gap did no better than predicting no change. There were too few cases to judge dielectric constant κ. No formation energy or thermal conductivity was compared.", "properties": {"density": {"bar": "met", "least_change_taken_as_resolved": "10%"}, "Young's modulus": {"bar": "missed, with an error in a change of 20%, against a bar of 13% and 44% for predicting no change", "least_change_taken_as_resolved": "22%"}, "refractive index": {"bar": "missed, with an error in a change of 11%, against a bar of 3.5% and 22% for predicting no change", "least_change_taken_as_resolved": "13%"}, "mean bond length": {"bar": "missed, with an error in a change of 2.7% among films, against a bar of 2% and 22% for predicting no change", "least_change_taken_as_resolved": "4%"}, "mean coordination number": {"bar": "missed, with an error in a change of 13% (15% among films), against a bar of 10% and 69% for predicting no change", "least_change_taken_as_resolved": "17%"}}, "failed": {"Tauc gap, between like materials": "an error in a change of 29%, against a bar of 9% and 24% for predicting no change"}}, "atoms_in_the_cell": {"Ge": 13, "S": 10, "Se": 47, "Te": 30}, "density_g_per_cm3": 4.689, "youngs_modulus_gpa": 19.292, "mean_coordination": 2.4, "mean_bond_length_angstrom": 2.492, "formation_energy_ev_per_atom": -0.027, "bulk_modulus_gpa": 15.6, "shear_modulus_gpa": 7.455, "failures": [], "structure_from_the_learned_potential": {"cubic_cell_side_angstrom": 14.722, "positions_angstrom": {"Ge": [[8.466, 2.467, 2.445], [5.952, 8.497, 10.464], [8.53, 7.124, 12.166], [0.339, 8.417, 10.282], [13.307, 8.615, 1.572], [11.177, 10.86, 0.95], [13.632, 5.239, 0.661], [4.975, 13.324, 12.864], [6.638, 2.435, 7.337], [10.744, 14.434, 1.072], [3.188, 6.536, 9.466], [14.159, 11.804, 10.94], [8.444, 12.368, 14.063]], "S": [[7.924, 14.617, 9.392], [4.923, 1.6, 6.126], [10.095, 10.901, 13.686], [5.413, 6.639, 9.343], [8.184, 8.36, 10.346], [11.847, 13.67, 5.082], [2.439, 8.015, 10.986], [3.719, 11.064, 5.925], [9.318, 14.456, 14.073], [13.739, 7.309, 14.517]], "Se": [[2.874, 10.578, 2.298], [2.217, 6.949, 7.341], [7.228, 1.36, 4.077], [1.693, 12.172, 13.872], [8.718, 4.742, 3.126], [3.24, 1.13, 7.541], [11.211, 1.667, 9.783], [6.846, 11.61, 0.914], [3.929, 13.042, 5.005], [10.299, 12.524, 2.37], [0.929, 11.696, 9.066], [13.522, 10.821, 0.624], [12.261, 5.267, 2.56], [3.697, 11.309, 13.066], [0.348, 9.597, 8.188], [0.439, 12.692, 3.619], [7.374, 4.308, 6.099], [5.145, 10.44, 9.419], [4.376, 6.925, 4.175], [10.962, 8.827, 2.107], [10.804, 6.895, 12.404], [2.585, 4.304, 10.011], [13.914, 6.322, 10.187], [7.382, 8.377, 13.883], [4.263, 14.553, 10.894], [14.03, 9.69, 11.976], [14.59, 8.046, 3.422], [13.304, 5.864, 5.767], [5.301, 8.317, 12.78], [10.508, 11.025, 10.164], [4.225, 3.793, 2.102], [7.224, 5.069, 12.212], [5.816, 2.995, 9.511], [12.414, 3.798, 13.929], [7.277, 2.542, 0.336], [4.897, 0.133, 14.661], [12.236, 7.689, 6.858], [0.136, 1.382, 8.848], [13.045, 14.36, 0.329], [0.989, 4.169, 0.811], [2.7, 1.313, 11.87], [10.74, 1.751, 2.24], [2.952, 7.051, 0.575], [0.58, 13.454, 12.227], [8.576, 1.033, 7.631], [7.13, 12.553, 12.06], [11.962, 12.768, 10.779]], "Te": [[11.748, 10.732, 7.922], [1.762, 14.214, 5.707], [14.196, 3.105, 12.175], [10.066, 5.429, 1.069], [2.407, 5.584, 2.631], [9.545, 7.674, 6.319], [7.253, 10.713, 7.908], [4.509, 8.755, 1.619], [3.748, 5.302, 6.066], [6.661, 13.936, 2.33], [6.529, 8.664, 6.133], [13.223, 14.659, 7.065], [3.216, 1.702, 3.17], [7.304, 1.592, 11.044], [12.701, 0.883, 11.715], [1.909, 9.906, 4.56], [3.699, 3.602, 12.288], [9.174, 5.184, 7.752], [11.52, 7.109, 9.74], [13.001, 11.626, 4.757], [2.346, 0.119, 1.082], [7.136, 10.122, 3.726], [13.148, 4.064, 7.584], [1.193, 2.983, 7.175], [12.111, 2.18, 5.844], [9.647, 3.197, 11.08], [7.071, 5.094, 0.066], [9.904, 10.718, 5.91], [7.423, 12.691, 4.739], [14.267, 0.255, 2.493]]}}, "structure_relaxed_by_dft": {"cubic_cell_side_angstrom": 14.609, "positions_angstrom": {"Ge": [[8.463, 2.436, 2.455], [5.845, 8.416, 10.381], [8.453, 7.131, 12.102], [0.291, 8.32, 10.175], [13.283, 8.49, 1.548], [11.112, 10.717, 0.921], [13.523, 5.157, 0.64], [4.97, 13.243, 12.731], [6.7, 2.426, 7.282], [10.724, 14.317, 1.019], [3.131, 6.479, 9.309], [13.982, 11.697, 10.889], [8.398, 12.26, 13.934]], "S": [[7.943, 14.497, 9.354], [4.94, 1.659, 6.084], [9.95, 10.669, 13.587], [5.358, 6.616, 9.139], [8.084, 8.33, 10.253], [11.695, 13.618, 4.996], [2.403, 7.944, 10.858], [3.607, 10.993, 5.992], [9.355, 14.309, 13.86], [13.726, 7.214, 14.357]], "Se": [[2.797, 10.464, 2.336], [2.189, 6.958, 7.195], [7.287, 1.326, 4.133], [1.754, 11.959, 13.735], [8.671, 4.744, 3.021], [3.232, 1.225, 7.483], [11.249, 1.623, 9.711], [6.766, 11.563, 0.897], [3.877, 12.911, 4.983], [10.204, 12.406, 2.3], [0.793, 11.587, 8.951], [13.471, 10.725, 0.641], [12.082, 5.288, 2.486], [3.753, 11.19, 12.833], [0.183, 9.495, 8.082], [0.395, 12.549, 3.694], [7.535, 4.287, 6.083], [5.032, 10.414, 9.434], [4.442, 6.843, 4.136], [10.943, 8.693, 2.111], [10.772, 7.061, 12.366], [2.581, 4.234, 9.885], [13.698, 6.244, 10.054], [7.206, 8.353, 13.756], [4.221, 14.537, 10.833], [13.874, 9.57, 11.896], [14.574, 7.837, 3.366], [13.221, 5.898, 5.709], [5.171, 7.928, 12.637], [10.305, 10.993, 10.175], [4.236, 3.679, 2.104], [7.273, 4.984, 12.046], [5.87, 3.021, 9.441], [12.342, 3.802, 13.691], [7.178, 2.405, 0.384], [4.803, 0.127, 14.548], [12.065, 7.696, 6.674], [0.239, 1.378, 8.747], [13.033, 14.223, 0.34], [0.946, 4.024, 0.914], [2.672, 1.406, 11.915], [10.735, 1.716, 2.238], [2.928, 6.942, 0.544], [0.63, 13.307, 12.153], [8.627, 1.013, 7.593], [7.133, 12.505, 11.902], [11.788, 12.683, 10.841]], "Te": [[11.53, 10.916, 7.878], [1.747, 14.137, 5.732], [14.224, 3.093, 12.049], [9.944, 5.326, 0.886], [2.396, 5.485, 2.645], [9.426, 7.522, 6.105], [7.118, 10.664, 7.925], [4.429, 8.673, 1.598], [3.704, 5.226, 5.991], [6.535, 13.858, 2.261], [6.293, 8.651, 6.155], [13.189, 14.592, 6.945], [3.208, 1.634, 3.21], [7.324, 1.586, 10.979], [12.74, 0.853, 11.659], [1.868, 9.787, 4.619], [3.691, 3.692, 12.254], [9.181, 5.297, 7.852], [11.384, 7.275, 9.752], [12.771, 11.532, 4.739], [2.228, 0.038, 1.183], [6.986, 10.046, 3.772], [12.96, 4.081, 7.536], [1.167, 3.1, 7.126], [11.924, 2.201, 5.798], [9.695, 3.193, 10.975], [6.951, 4.929, 0.004], [9.706, 10.635, 5.874], [7.498, 12.627, 4.665], [14.126, 0.213, 2.575]]}}, "run_times": ["melt and quench on a learned NEP in LAMMPS, and an anneal on PET-MAD-S 1.6, 6 runs (100 atoms): 825 to 978 s each on 4 vCPUs (AMD EPYC).", "r²SCAN+rVV10 relaxation in VASP, 6 runs (100 atoms): 417 to 3,785 s each on 16 vCPUs (AMD EPYC, Intel Xeon).", "r²SCAN response to a field in VASP, with no result, 2 runs: 135 to 139 s each on 16 vCPUs (AMD EPYC).", "r²SCAN+rVV10 elastic constants in VASP, 6 runs (100 atoms): 1,241 to 1,828 s each on 16 vCPUs (AMD EPYC).", "HSE06 levels in VASP, 4 runs (100 atoms): 215 to 336 s each on 16 vCPUs (AMD EPYC, Intel Xeon).", "r²SCAN optical spectrum in VASP, 4 runs (100 atoms): 770 to 1,107 s each on 16 vCPUs (AMD EPYC).", "r²SCAN response to a field in VASP, 2 runs (100 atoms): 3,436 to 5,288 s each on 16 vCPUs (AMD EPYC).", "r²SCAN+rVV10 force constants in VASP, 2 runs (100 atoms): 890 to 982 s each on 16 vCPUs (AMD EPYC)."]}